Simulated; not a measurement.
{"material": "amorphous Hf₆₇Sc₃₃ oxide", "family": "amorphous high-κ oxides", "design": {"base": "Hf", "second": "Sc", "second_percent": 33, "third": null, "third_percent": 0, "fourth": null, "fourth_percent": 0, "nitrogen": 0}, "nominal_atomic_percent": {"Hf": 23.63, "O": 64.73, "Sc": 11.64}, "method": "One cell of this glass, which learned potentials quenched from the melt and DFT then relaxed. One cell's values scatter about the glass's. Springs kept the hot anions from pairing. So fast a quench leaves more disorder than a real glass has, and the composition may really crystallise or unmix. VASP then calculated the cells in r²SCAN+rVV10 at one k-point, without spin. A cell counts as relaxed if no force is over 0.15 eV/Å. A learned potential proposes how the ions follow a strain or a field, and directions in which it slides are pinned. That can leave one cell's modulus a fifth too high. The moduli are Voigt's averages, an upper bound. Neighbours are counted within 1.32 times the cation's usual distance to its three nearest anions, and their means are over the cations. The mean bond length averages each kind of bond's median. The formation energy is from the elements' crystals and molecules, whose runs had their own cutoff and k-meshes, with no correction. The electrons' responses are plain r²SCAN's. The spectrum is of independent electrons on a finer mesh, with the empty bands raised by HSE06's shift. Tauc's line is fitted where α is 30,000 to 200,000 per cm, and no gap is given where it ends well below the cells' lowest transitions. The index is at 633 nm, from ε∞ in a finite field, with that spectrum's dispersion.", "check_against_measurements": {"summary": "Against measurements on dense films and bulk glasses of oxides and oxynitrides, this method's mean error, and its root-mean-square error in a change, were: density 1% low and 5% (45 cases); Young's modulus 18% low and 21% (29 cases); index 1% high and 3% (34 cases); dielectric constant κ 3% low and 37% (76 cases); Tauc gap 13% low and 23% (31 cases, and 1 with no value). Over amorphous materials of all sorts, they were 1% high and 2% for 50 bond lengths, and 1% high and 13% for 53 coordination numbers. No formation energy or thermal conductivity was compared.", "properties": {"density": {"bar": "met", "least_change_taken_as_resolved": "12%"}, "Young's modulus": {"bar": "missed, with an error in a change of 21% (23% among films), against a bar of 11% and 64% for predicting no change", "least_change_taken_as_resolved": "26%"}, "refractive index": {"bar": "missed, with an error in a change of 4.1% among films, against a bar of 3.5% and 19% for predicting no change", "least_change_taken_as_resolved": "7%"}, "dielectric constant κ": {"bar": "missed, with an error in a change of 37% (45% among films), against a bar of 15% and 90% for predicting no change", "least_change_taken_as_resolved": "57%"}, "Tauc gap": {"bar": "missed, with an error in a change of 23%, against a bar of 9% and 39% for predicting no change", "least_change_taken_as_resolved": "26%"}, "mean bond length": {"bar": "missed, with an error in a change of 2.7% among films, against a bar of 2% and 22% for predicting no change", "least_change_taken_as_resolved": "4%"}, "mean coordination number": {"bar": "missed, with an error in a change of 13% (15% among films), against a bar of 10% and 69% for predicting no change", "least_change_taken_as_resolved": "17%"}}}, "atoms_in_the_cell": {"Hf": 24, "O": 66, "Sc": 12}, "density_g_per_cm3": 7.783, "youngs_modulus_gpa": 154.225, "mean_coordination": 6.361, "mean_bond_length_angstrom": 2.105, "formation_energy_ev_per_atom": -3.739, "static_dielectric_constant": 19.045, "refractive_index": 2.089, "tauc_gap_ev": 5.368, "bulk_modulus_gpa": 143.497, "shear_modulus_gpa": 58.38, "electronic_dielectric_constant": 4.234, "hse06_gap_between_levels_at_gamma_ev": 5.188, "failures": [], "structure_from_the_learned_potential": {"cubic_cell_side_angstrom": 10.821, "positions_angstrom": {"Hf": [[6.883, 7.883, 0.235], [3.3, 5.858, 9.396], [9.35, 8.48, 8.161], [2.126, 5.706, 5.03], [9.78, 5.81, 0.225], [0.247, 5.509, 7.377], [1.766, 0.545, 1.5], [6.939, 10.82, 8.864], [8.744, 3.536, 8.781], [5.489, 7.616, 4.655], [9.052, 10.218, 2.415], [2.953, 3.504, 7.166], [9.908, 0.768, 10.374], [10.737, 9.78, 5.452], [7.537, 10.439, 5.263], [4.497, 0.038, 6.633], [1.461, 3.122, 10.219], [4.135, 2.819, 1.57], [10.789, 3.38, 2.542], [7.891, 5.405, 6.259], [5.44, 10.215, 2.778], [2.178, 5.666, 1.689], [9.736, 2.233, 5.387], [7.707, 5.101, 2.922]], "O": [[2.377, 9.391, 1.174], [3.811, 4.721, 2.415], [4.218, 8.955, 3.767], [6.932, 8.966, 4.01], [1.773, 0.161, 3.465], [8.949, 3.066, 3.579], [0.395, 7.003, 1.245], [6.077, 6.276, 3.3], [4.054, 6.299, 5.014], [4.23, 4.713, 8.05], [4.396, 8.693, 6.629], [9.417, 0.203, 4.34], [4.102, 0.6, 1.99], [7.378, 8.469, 9.118], [3.156, 4.279, 10.821], [8.995, 10.375, 9.003], [0.366, 9.172, 7.537], [8.614, 3.871, 10.808], [0.862, 10.648, 9.897], [2.299, 7.931, 9.41], [5.329, 10.189, 9.89], [0.529, 2.41, 4.225], [10.003, 7.639, 9.896], [2.486, 2.147, 8.597], [0.287, 6.46, 5.454], [3.188, 1.536, 6.165], [3.031, 10.408, 8.085], [1.673, 4.65, 8.796], [6.57, 3.505, 2.205], [10.628, 2.226, 9.094], [6.561, 9.968, 7.084], [6.547, 6.942, 6.307], [3.261, 3.932, 5.15], [10.061, 5.046, 9.153], [8.108, 9.004, 1.219], [5.409, 1.22, 7.997], [9.248, 6.652, 7.277], [8.663, 6.084, 4.415], [7.777, 1.614, 5.721], [9.616, 5.161, 2.225], [2.159, 6.481, 7.15], [7.319, 4.593, 8.001], [5.411, 8.714, 1.311], [5.4, 2.205, 0.038], [0.256, 1.996, 0.902], [7.182, 0.487, 3.052], [10.405, 8.772, 3.609], [0.068, 0.822, 6.394], [9.467, 3.883, 6.676], [8.578, 0.95, 1.06], [3.285, 6.798, 0.543], [2.048, 7.0, 3.339], [2.204, 2.575, 2.329], [7.782, 6.261, 0.886], [8.926, 9.264, 6.24], [1.203, 4.113, 6.336], [5.491, 0.272, 4.878], [5.04, 7.235, 9.55], [10.674, 10.266, 1.236], [7.86, 1.761, 9.435], [4.696, 2.547, 3.602], [1.837, 9.113, 5.428], [0.659, 4.524, 0.707], [6.792, 4.228, 4.836], [1.038, 4.865, 3.387], [2.798, 1.688, 0.134]], "Sc": [[1.241, 0.557, 8.057], [3.854, 8.624, 10.753], [2.36, 8.486, 7.342], [0.779, 8.614, 10.806], [2.253, 8.977, 3.463], [5.831, 7.951, 7.842], [4.863, 4.632, 4.076], [7.324, 2.477, 0.605], [6.698, 2.272, 4.033], [4.18, 1.106, 9.601], [10.471, 6.701, 3.56], [2.595, 1.997, 4.263]]}}, "structure_relaxed_by_dft": {"cubic_cell_side_angstrom": 10.784, "positions_angstrom": {"Hf": [[6.836, 7.835, 0.214], [3.306, 5.834, 9.377], [9.316, 8.442, 8.128], [2.12, 5.69, 5.016], [9.746, 5.788, 0.226], [0.248, 5.491, 7.353], [1.759, 0.546, 1.489], [6.918, 0.001, 8.831], [8.718, 3.52, 8.757], [5.475, 7.597, 4.63], [9.001, 10.182, 2.403], [2.941, 3.5, 7.152], [9.877, 0.757, 10.329], [10.698, 9.74, 5.429], [7.509, 10.398, 5.254], [4.478, 0.026, 6.599], [1.45, 3.113, 10.179], [4.125, 2.821, 1.565], [10.747, 3.37, 2.518], [7.855, 5.372, 6.248], [5.427, 10.179, 2.744], [2.172, 5.648, 1.692], [9.699, 2.224, 5.357], [7.685, 5.065, 2.913]], "O": [[2.369, 9.355, 1.182], [3.807, 4.718, 2.412], [4.208, 8.941, 3.751], [6.924, 8.946, 3.97], [1.75, 0.17, 3.455], [8.901, 3.059, 3.555], [0.394, 6.984, 1.258], [6.066, 6.251, 3.289], [4.045, 6.282, 4.993], [4.238, 4.683, 8.039], [4.379, 8.655, 6.58], [9.381, 0.209, 4.323], [4.076, 0.604, 1.975], [7.36, 8.44, 9.073], [3.148, 4.258, 0.004], [8.97, 10.34, 8.952], [0.372, 9.139, 7.509], [8.6, 3.855, 0.009], [0.875, 10.612, 9.861], [2.285, 7.881, 9.377], [5.316, 10.145, 9.858], [0.52, 2.407, 4.197], [9.97, 7.603, 9.865], [2.491, 2.137, 8.575], [0.292, 6.481, 5.454], [3.148, 1.511, 6.155], [3.044, 10.356, 8.081], [1.685, 4.637, 8.751], [6.513, 3.49, 2.198], [10.602, 2.217, 9.049], [6.519, 9.923, 7.052], [6.531, 6.923, 6.276], [3.252, 3.921, 5.149], [10.041, 5.02, 9.131], [8.051, 8.994, 1.179], [5.398, 1.215, 7.961], [9.212, 6.613, 7.26], [8.643, 6.045, 4.408], [7.747, 1.601, 5.726], [9.59, 5.147, 2.219], [2.18, 6.445, 7.113], [7.284, 4.587, 8.003], [5.378, 8.675, 1.302], [5.381, 2.197, 0.028], [0.259, 1.989, 0.886], [7.152, 0.501, 3.025], [10.371, 8.753, 3.59], [0.054, 0.822, 6.372], [9.422, 3.862, 6.663], [8.569, 0.957, 1.069], [3.277, 6.783, 0.546], [2.044, 6.981, 3.335], [2.194, 2.587, 2.319], [7.752, 6.233, 0.891], [8.888, 9.219, 6.22], [1.177, 4.085, 6.307], [5.477, 0.284, 4.848], [5.038, 7.216, 9.528], [10.633, 10.22, 1.22], [7.849, 1.75, 9.417], [4.655, 2.534, 3.604], [1.847, 9.1, 5.41], [0.662, 4.515, 0.705], [6.765, 4.2, 4.833], [1.032, 4.852, 3.382], [2.786, 1.687, 0.133]], "Sc": [[1.244, 0.555, 8.016], [3.833, 8.61, 10.705], [2.353, 8.452, 7.314], [0.767, 8.579, 10.778], [2.248, 8.951, 3.438], [5.813, 7.928, 7.803], [4.849, 4.621, 4.069], [7.297, 2.466, 0.617], [6.645, 2.248, 4.041], [4.165, 1.115, 9.564], [10.436, 6.681, 3.548], [2.576, 2.001, 4.25]]}}, "run_times": ["melt and quench on the learned potential PET-MAD-S 1.6 (with VASP's single points, to correct its pressure), 6 runs (102 atoms): 8,802 to 13,677 s each on 4 vCPUs (AMD EPYC).", "r²SCAN+rVV10 relaxation in VASP, 6 runs (102 atoms): 523 to 1,568 s each on 16 vCPUs (AMD EPYC).", "r²SCAN response to a field in VASP, 4 runs (102 atoms): 1,447 to 3,834 s each on 16 vCPUs (AMD EPYC, Intel Xeon).", "r²SCAN+rVV10 force constants in VASP, 4 runs (102 atoms): 661 to 1,668 s each on 16 vCPUs (AMD EPYC, Intel Xeon).", "r²SCAN+rVV10 elastic constants in VASP, 6 runs (102 atoms): 1,134 to 1,996 s each on 16 vCPUs (AMD EPYC, Intel Xeon).", "HSE06 levels in VASP, 4 runs (102 atoms): 347 to 518 s each on 16 vCPUs (AMD EPYC).", "r²SCAN optical spectrum in VASP, 4 runs (102 atoms): 927 to 1,061 s each on 16 vCPUs (AMD EPYC)."]}